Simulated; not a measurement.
{"formula": "C7H8ClNOZn", "space_group": "P2_12_12_1", "property": "spin–orbit splittings at the band edges", "method": {"name": "r²SCAN with spin–orbit coupling", "program": "dft", "known_error": "In our tests on 11 semiconductors with no atom heavier than tellurium, r²SCAN's split-off energies were typically 5% under the measured ones (in Carrier and Wei, arXiv:cond-mat/0403409), while its gaps are usually too narrow, and its spin splittings have had only one test against measurement (Sakano et al., arXiv:1205.3005)."}, "notes": ["The bands, and so the gap, were made self-consistent with spin–orbit coupling, with no atom moved.", "Coordinates of k are in the reciprocal axes of the conventional cell.", "The remaining notes are on the crystal's structure and ground state.", "The gap in r²SCAN+rVV10 is typically 20 to 30% too narrow, by our tests."], "structure": {"cell": {"a": 4.767, "b": 9.188, "c": 18.217}, "sites": [["N", "4a", -0.0134, 0.0781, 0.1071], ["H", "4a", -0.0121, 0.06, 0.5254], ["H", "4a", -0.0225, 0.3458, 0.7752], ["H", "4a", 0.1531, 0.2259, 0.8362], ["H", "4a", 0.0534, 0.6059, 0.7822], ["H", "4a", 0.1446, 0.7352, 0.0587], ["H", "4a", 0.1767, 0.711, 0.256], ["H", "4a", 0.2261, 0.1837, 0.3487], ["H", "4a", 0.2596, 0.0357, 0.4608], ["Zn", "4a", 0.1165, 0.2731, 0.0671], ["C", "4a", 0.0376, 0.8231, 0.0868], ["C", "4a", 0.1075, 0.9667, 0.0715], ["C", "4a", 0.1663, 0.2951, 0.3609], ["C", "4a", 0.2076, 0.5523, 0.3405], ["C", "4a", 0.1785, 0.9966, 0.5138], ["C", "4a", 0.1791, 0.3199, 0.8002], ["C", "4a", 0.2097, 0.5889, 0.8243], ["O", "4a", 0.1195, 0.8478, 0.5113], ["Cl", "4a", 0.2447, 0.5361, 0.6308]], "relaxed_in": "r²SCAN+rVV10", "starting_structure": "a measured one from the Crystallography Open Database"}, "values": {"r²SCAN_gap_without_the_coupling_eV": 3.6, "r²SCAN_gap_with_the_coupling_eV": 3.6, "valence_top_at": "zone-boundary point k = (0, 0.5, 0)", "conduction_bottom_at": "Γ", "valence_spin_splitting_meV": 0, "conduction_spin_splitting_meV": 0, "conduction_spin_splitting_coefficient_α_eV_Å": "under 0.05"}, "ground_state": {"method": "r²SCAN+rVV10", "program": "dft", "energy_above_hull_meV_per_atom": 165, "magnetic_order": "none"}, "notes_on_the_results": {"notes": ["Without the coupling, neither edge is a threefold level that lies clear of the other bands, so no split-off energy is given.", "Spins at the valence edge: the band's two branches lie within 1 meV of each other. At the zone-boundary point k = (0, 0.5, 0) the level is fourfold, or nearly, so no one linear coefficient describes it.", "Spins at the conduction edge: the band's two branches lie within 1 meV of each other. Near Γ they have no splitting that is linear in k, or one with a coefficient under 0.05 eV Å.", "The remaining notes are on the crystal's structure and ground state.", "Its volume ends 6% smaller than in the measured structure from which it began. The calculation leaves out thermal and zero-point expansion."]}, "run_times": {"this_property": ["r²SCAN single point, 2 runs (76 atoms): 11 s (12 k-points) and 20 s (60 k-points) on 16 vCPUs (AMD EPYC).", "r²SCAN single point with band energies, 2 runs (76 atoms, 12 k-points): 16 s (bands at 8 k-points) and 24 s (bands at 33 k-points) on 16 vCPUs (AMD EPYC).", "r²SCAN+SOC single point with band energies (76 atoms, 12 k-points, with a search for the band edges over many further k-points): 3.8 min on 16 vCPUs (AMD EPYC).", "Together these used 79 vCPU-minutes."]}}